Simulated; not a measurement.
{"formula": "CsRb2Sb2Cl9", "space_group": "P-3m1", "property": "phonon spectrum", "method": {"name": "harmonic phonons by finite displacements in r²SCAN+rVV10", "program": "Our DFT code for the forces and phonopy 4.13 for the interpolation, with our own scripts for the force constants and sums", "known_error": "In our tests of r²SCAN, 11 of 136 crystals with a measured structure had an imaginary mode, and in 7 crystals whose lowest mode was at 20i to 73i cm⁻¹, VASP's lay within 9 cm⁻¹ of it."}, "notes": ["The force constants are from frozen waves at 4 distinct wavevectors, on a superlattice that is at least 14 Å across.", "The LO–TO splitting is from Born charges and ε∞ found by perturbation theory in our DFT code with r²SCAN.", "The zone's boundary is listed only where a wave doubles the cell.", "The dispersion's lines are in the reciprocal axes of the conventional cell, and run from Γ up to the wave that doubles the primitive cell. A point with * is interpolated, which is least sure for the lowest branches, and can make a real mode imaginary. At ζ = 0 the longitudinal modes have their shift for that direction.", "A negative frequency is an imaginary one.", "The values leave out spin–orbit coupling.", "The remaining notes are on the crystal's structure and ground state.", "The gap of a halide in r²SCAN+rVV10 is typically 25 to 35% too narrow, by our tests.", "With spin–orbit coupling a gap in r²SCAN+rVV10 is usually too narrow, so it needn't be nearer the real one than the gap without."], "caution": "Some of these results are doubtful; see the notes after them.", "structure": {"cell": {"a": 7.435, "c": 9.109}, "sites": [["Cs", "1a", 0, 0, 0], ["Rb", "2d", "1/3", "2/3", 0.3341], ["Sb", "2d", "1/3", "2/3", 0.8064], ["Cl", "3e", 0.5, 0, 0], ["Cl", "6i", 0.1707, 0.8293, 0.6557]], "relaxed_in": "r²SCAN+rVV10", "starting_structure": "a calculated one, made by putting other elements into a structure from the Materials Project or the Crystallography Open Database and relaxing it with the learned potential PET-OMat"}, "values": {"has_imaginary_modes": true, "most_imaginary_frequency_cm-1": -33, "most_imaginary_at": "A", "highest_frequency_cm-1": 307, "optical_frequencies_at_gamma_cm-1": [-25, -25, 30, 34, 34, 36, 38, 38, 38, 41, 41, 46, 50, 52, 52, 76, 78, 78, 96, 96, 97, 102, 104, 104, 115, 115, 123, 123, 125, 146, 175, 175, 199, 253, 253, 264, 264, 282, 307], "frequencies_at_zone_boundary_cm-1": {"A": [-33, -33, -23, 20, 20, 32, 33, 33, 39, 39, 44, 52, 52, 55, 55, 56, 57, 62, 65, 65, 69, 84, 95, 95, 95, 95, 106, 121, 121, 123, 123, 127, 146, 169, 169, 253, 253, 259, 266, 266, 302, 302], "M": [-29, 28, 28, 35, 35, 37, 37, 38, 42, 43, 45, 46, 48, 51, 53, 59, 63, 63, 68, 75, 76, 82, 85, 92, 93, 102, 111, 112, 113, 123, 126, 133, 136, 169, 199, 201, 254, 261, 267, 284, 291, 294], "L": [-10, 24, 24, 30, 34, 35, 35, 37, 38, 42, 46, 47, 47, 49, 59, 61, 66, 68, 69, 74, 76, 77, 88, 96, 101, 103, 110, 110, 112, 119, 121, 134, 140, 177, 181, 202, 253, 264, 264, 276, 289, 299]}, "dispersion_cm-1": {"(ζ, 0, 0)": {"ζ = 0": [-25, -21, 0, 0, 0, 30, 34, 34, 36, 38, 38, 38, 41, 44, 46, 50, 52, 57, 76, 78, 79, 96, 96, 97, 102, 104, 104, 115, 116, 123, 123, 125, 146, 175, 199, 228, 253, 253, 264, 282, 293, 307], "ζ = 1/4*": [-27, 16, 19, 22, 34, 35, 35, 38, 38, 39, 42, 43, 44, 47, 47, 51, 54, 58, 76, 79, 80, 86, 89, 92, 100, 105, 108, 113, 117, 123, 124, 126, 143, 172, 195, 217, 252, 256, 266, 283, 294, 300], "ζ = 1/2": [-29, 28, 28, 35, 35, 37, 37, 38, 42, 43, 45, 46, 48, 51, 53, 59, 63, 63, 68, 75, 76, 82, 85, 92, 93, 102, 111, 112, 113, 123, 126, 133, 136, 169, 199, 201, 254, 261, 267, 284, 291, 294]}, "(ζ, ζ, 0)": {"ζ = 0": [-25, -21, 0, 0, 0, 30, 34, 34, 36, 38, 38, 38, 41, 44, 46, 50, 52, 57, 76, 78, 79, 96, 96, 97, 102, 104, 104, 115, 116, 123, 123, 125, 146, 175, 199, 228, 253, 253, 264, 282, 293, 307], "ζ = 1/3*": [-12, 27, 27, 29, 34, 36, 36, 39, 42, 42, 48, 48, 49, 53, 53, 60, 62, 63, 63, 76, 76, 84, 88, 88, 98, 98, 103, 118, 118, 121, 127, 134, 134, 171, 201, 201, 253, 253, 265, 286, 286, 300], "ζ = 1/2": [-29, 28, 28, 35, 35, 37, 37, 38, 42, 43, 45, 46, 48, 51, 53, 59, 63, 63, 68, 75, 76, 82, 85, 92, 93, 102, 111, 112, 113, 123, 126, 133, 136, 169, 199, 201, 254, 261, 267, 284, 291, 294]}, "(0, 0, ζ)": {"ζ = 0": [-25, -25, 0, 0, 0, 30, 34, 34, 36, 38, 38, 38, 41, 41, 46, 52, 52, 66, 76, 78, 78, 96, 96, 97, 103, 104, 104, 115, 115, 123, 123, 125, 146, 175, 175, 253, 253, 260, 264, 264, 297, 307], "ζ = 1/4*": [-29, -29, -9, 15, 15, 26, 32, 32, 38, 38, 38, 46, 46, 46, 52, 52, 52, 65, 74, 75, 75, 91, 92, 92, 102, 102, 105, 118, 118, 123, 123, 126, 146, 172, 172, 253, 253, 260, 265, 265, 298, 306], "ζ = 1/2": [-33, -33, -23, 20, 20, 32, 33, 33, 39, 39, 44, 52, 52, 55, 55, 56, 57, 62, 65, 65, 69, 84, 95, 95, 95, 95, 106, 121, 121, 123, 123, 127, 146, 169, 169, 253, 253, 259, 266, 266, 302, 302]}}, "density_of_states": {"bin_width_cm-1": 20, "percent_of_modes": [2, 17, 18, 10, 10, 10, 8, 1, 3, 2, 2, 0, 4, 5, 5, 1], "percent_imaginary": 2.7}, "mean_frequency_cm-1": null, "zero_point_energy_meV_per_atom": null, "vibrational_entropy_J_per_K_mol_atoms": null, "isochoric_heat_capacity_J_per_K_mol_atoms": null}, "ground_state": {"method": "r²SCAN+rVV10", "program": "our DFT code", "energy_above_hull_meV_per_atom": 7, "magnetic_order": "none"}, "notes_on_the_results": {"notes": ["There are imaginary modes at 4 of the 4 wavevectors that were calculated. The lowest calculated mode is 33i cm⁻¹ at A. It has 97% of its kinetic energy on Cl. Cl moves furthest. So the crystal would distort at 0 K, unless zero-point motion prevents it. Heat can make such a structure stable, which harmonic phonons can't show.", "The optical frequencies at Γ are without the shift of the longitudinal modes, which takes none above the highest.", "The sums over the modes don't count as values, since they need every mode to be real. With every imaginary mode, which is 2.7% of all, taken as a real one of the same size, the sums over the zone give a mean frequency of 107 cm⁻¹, a zero-point energy of 19.9 meV per atom, and at 298 K an entropy of 49.2 and a heat capacity of 24.1 J/(K·mol of atoms). The lowest gap in the spectrum runs from 146 to 169 cm⁻¹."]}, "run_times": {"this_property": ["Our DFT code, r²SCAN+rVV10 single point (14 atoms, 72 k-points): 27 s on 4 vCPUs (Intel Xeon).", "Our DFT code, r²SCAN+rVV10 single point, 47 runs: from 8 s (14 atoms, 72 k-points) to 70 s (28 atoms, 36 k-points) on 16 vCPUs, summing to 16 min.", "Our DFT code, r²SCAN DFPT permittivity and Born charges with their ground state (14 atoms, 36 k-points, further k-points of its own for the field's response): 36 s on 16 vCPUs (Intel Xeon).", "phonopy, phonon spectrum and thermal properties from given force constants (14 atoms): 2 s on 4 vCPUs (AMD EPYC).", "phonopy, phonon density of states from given force constants (14 atoms): 2 s on 4 vCPUs (AMD EPYC).", "phonopy, phonon dispersion from given force constants (14 atoms): 2 s on 4 vCPUs (AMD EPYC).", "Together these used 4.3 vCPU-hours."]}}